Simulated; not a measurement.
{"formula": "Ti3AlC2", "space_group": "P6_3/mmc", "property": "the optical frequencies, with the atoms that move in each", "method": {"name": "lattice dynamics at Γ, starting from the crystal as relaxed in SCAN", "program": "VASP 6.6.1", "run_in": "SCAN", "as_run": ["VASP calculated the vibrations at Γ from displacements in SCAN, for the relaxed crystal."], "in_general": "The harmonic frequencies at the zone centre of the primitive cell are calculated in the ground state's own method and magnetic order, for a metal or an insulator. They leave out the longitudinal shift, anharmonicity and the rest of the zone, so they can't show that a crystal is stable. Against 15 or more crystals' measurements, r²SCAN's and HSE06's highest frequency was typically 2 or 3% off, more if soft. Our DFT code gives the force constants, or VASP the forces on displaced atoms, from which our own scripts take them. The scripts impose the crystal's symmetry and the acoustic sum rule, and find the modes."}, "notes": ["VASP calculated the vibrations at Γ from displacements in SCAN, for the relaxed crystal."], "structure": {"cell": {"a": 3.064, "c": 18.59}, "sites": [["Ti", "2a", 0, 0, 0], ["Ti", "4f", "1/3", "2/3", 0.127], ["Al", "2b", 0, 0, 0.25], ["C", "4f", "1/3", "2/3", 0.5694]], "relaxed_in": "SCAN", "starting_structure": "a calculated one from the Materials Project"}, "values": {"lowest_optical_vibration_at_Γ_in_cm⁻¹": 76, "highest_vibration_at_Γ_without_the_longitudinal_shift_in_cm⁻¹": 677}, "notes_on_the_results": {"notes": ["Optical vibrations at Γ in cm⁻¹, each with the element that has the largest share of its kinetic energy: 76 (×2, 86% Ti), 118 (87% Ti), 127 (×2, 67% Al), 165 (×2, 85% Al), 186 (×2, 92% Ti), 200 (×2, 61% Ti), 203 (49% Ti), 276 (94% Ti), 284 (×2, 100% Ti), 284 (×2, 98% Ti), 291 (76% Al), 346 (53% Al), 398 (96% Ti), 414 (85% Ti), 554 (82% C), 564 (83% C), 633 (×2, 92% C), 634 (×2, 92% C), 635 (×2, 85% C), 636 (×2, 86% C), 674 (93% C), 677 (94% C).", "Each element's frequency in cm⁻¹, if one of its atoms moved in every primitive cell, all in step, with the other atoms held, as a root mean square over sites and directions: Ti 285, Al 209 and C 596. That leaves out the forces between an atom and its own copies, the nearest 3.1 Å away, so an atom that moved alone could be far faster. The root mean square of all the frequencies at Γ, with the three acoustic ones as zero, is 408 cm⁻¹."]}, "run_times": {"this_calculation": ["VASP, SCAN forces in one displaced cell for Γ phonons, 10 runs (12 atoms, 768 k-points): 4.2 to 16 min each on 16 vCPUs, summing to 97 min."]}}